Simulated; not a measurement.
{"formula": "CaLuCuSe3", "space_group": "Cmcm", "property": "relaxed structure and formation energy", "method": {"name": "r²SCAN", "program": "dft", "known_error": "On compounds other than oxides and halides in our tests, it missed measured formation enthalpies by 0.06 eV per atom and volumes by 1.6% on average. Its competing phases and elements may have used any of our builds. Put on one zero, their energies agreed within 0.13 meV per atom in nine of ten, but about one magnetic run in fifty ended in another state."}, "notes": ["A learned potential took the relaxation's first steps, and DFT finished it. No distortion of lower symmetry was looked for, except any that an order of spins or orbitals brings, so the crystal may be unstable against one.", "The hull is built from a list of measured and predicted phases of these elements, in the same method. Most of those were relaxed by a learned potential and then loosely by DFT, which in a few left the potential's cell as it was.", "In our tests the cohesive energies of 22 transition metals missed by 0.4 eV per atom on average, and a compound carries its elements' errors in proportion.", "A label such as Se1 counts that element's sites, in the structure's order.", "r²SCAN puts Cu's and Ag's filled d levels too high, so such a compound's gap is typically 0.6 to 1.1 eV too narrow, and can close."], "caution": "Some of these results are doubtful; see the notes after them.", "values": {"formation_energy_eV_per_atom": -1.69, "energy_above_hull_meV_per_atom": 3, "cohesive_energy_eV_per_atom": 4.67, "band_gap_eV": 1.36, "gap_is_direct": false, "least_direct_gap_eV": 1.57, "density_g_per_cm3": 6.32, "volume_Å3_per_atom": 22.56, "magnetic_order": "none", "dimensions_of_bonding": 3, "is_polar": false, "nearest_neighbours_Å": {"Cu–Se": 2.42, "Lu–Se": 2.8, "Ca–Se": 2.98}, "neighbours": {"Ca": "8 Se (2 at 2.98, 4 at 3.05 and 2 at 3.65 Å) and 2 Cu at 3.48 Å [1 more Se at 4.34 Å]", "Lu": "6 Se (4 at 2.80 and 2 at 2.84 Å) and 4 Cu at 3.29 Å [LuSe₆ octahedron]", "Cu": "4 Se (2 at 2.42 and 2 at 2.46 Å) and 4 Lu at 3.29 Å [CuSe₄ tetrahedron, angles 102 to 112°]", "Se1": "2 Cu at 2.46 Å (107° apart), 2 Lu at 2.84 Å and 2 Ca at 2.98 Å", "Se2": "1 Cu at 2.42 Å, 2 Lu at 2.80 Å and 3 Ca (2 at 3.05 and 1 at 3.65 Å)"}, "shortest_distances_of_other_pairs_Å": {"Ca–Ca": 3.95, "Lu–Lu": 3.95, "Cu–Cu": 3.95}, "lowest_mixture_of_other_formulas": [{"formula": "CaLu2Se4", "space_group": "C2/m", "share_of_atoms": 0.583, "formation_energy_eV_per_atom": -2.169, "structure_is_from": "our own calculations"}, {"formula": "Cu3Se2", "space_group": "P-42_1m", "share_of_atoms": 0.208, "formation_energy_eV_per_atom": -0.191, "structure_is_from": "the Materials Project"}, {"formula": "CaSe", "space_group": "Fm-3m", "share_of_atoms": 0.167, "formation_energy_eV_per_atom": -2.324, "structure_is_from": "the Materials Project"}, {"formula": "Cu", "share_of_atoms": 0.042}], "energy_above_that_mixture_meV_per_atom": 3}, "structure": {"cell": {"a": 3.954, "b": 13.141, "c": 10.42}, "sites": [["Ca", "4c", 0, 0.2431, 0.25], ["Lu", "4a", 0, 0, 0], ["Cu", "4c", 0, 0.525, 0.25], ["Se", "4c", 0, 0.9131, 0.25], ["Se", "8f", 0, 0.3595, 0.5686]], "relaxed_in": "r²SCAN", "before_relaxation": {"source": "a calculated one, made by putting other elements into a structure from the Materials Project or the Crystallography Open Database and relaxing it with the learned potential PET-OMat", "space_group": "Cmcm", "cell": {"a": 3.962, "b": 13.215, "c": 10.435}, "sites": [["Ca", "4c", 0, 0.2416, 0.25], ["Lu", "4a", 0, 0, 0], ["Cu", "4c", 0, 0.525, 0.25], ["Se", "4c", 0, 0.9127, 0.25], ["Se", "8f", 0, 0.3589, 0.5676]]}}, "notes_on_the_results": {"notes": ["Through its 8 Se, Ca shares faces with 2 Ca, edges with 4 Ca, 6 Lu and 3 Cu, and corners with 4 Lu and 4 Cu. Through its 6 Se, Lu shares edges with 6 Ca, 2 Lu and 4 Cu, and corners with 4 Ca and 2 Lu (Lu–Se–Lu 133°). Through its 4 Se, Cu shares edges with 3 Ca and 4 Lu, and corners with 4 Ca and 2 Cu (Cu–Se–Cu 107°).", "The formation energy is relative to fcc Ca, hcp Lu (ferromagnetic in r²SCAN, unlike the real metal; the moments lower that metal by about 25 meV per Lu atom), fcc Cu and trigonal Se.", "Another structure of this formula, one from OQMD in space group Pnma, lies 1 meV per atom below the crystal, which counts as a tie, and has nearly the same volume.", "No moments survive from a start with parallel spins.", "The band gap is indirect, from Γ to the zone-boundary point k = (0, 1, 0). The least direct gap lies at the zone-boundary point k = (0, 1, 0). Here k is in the reciprocal axes of the conventional cell."]}, "run_times": {"relaxation_and_ground_state": ["r²SCAN single point, 2 runs (12 atoms): 28 s (48 k-points, spin-polarised) and 29 s (180 k-points) on 4 vCPUs (Intel Xeon).", "r²SCAN relaxation (12 atoms, 48 k-points, 5 steps): 32 s on 4 vCPUs (Intel Xeon).", "r²SCAN single point with band energies, 2 runs (12 atoms, 48 k-points): 17 s (bands at 8 k-points) and 34 s (bands at 50 k-points) on 4 vCPUs (Intel Xeon).", "Together these used 9.3 vCPU-minutes."]}}